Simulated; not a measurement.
{"formula": "Sr2BiAlO6", "space_group": "I4/m", "property": "electric field gradients and quadrupole couplings", "method": {"name": "r²SCAN", "program": "dft", "known_error": "In our tests on 74 crystals, 83 quadrupole couplings of various elements lay typically 10% from the measured ones, and within 25% four times in five, though small ones can be far off."}, "notes": ["The gradients are for atoms at rest. Vzz is the tensor's principal value of largest size. A coupling is the size of eQVzz/h, for the isotope's tabulated quadrupole moment Q (Stone, IAEA, INDC(NDS)-0833, 2021, and for Bi arXiv:2503.19488). A site's number counts its element's sites in the structure's order. The gradients are calculated with harder PAW data than usual, which can change the gradients at elements other than Bi by about a tenth.", "Spin–orbit coupling is left out, which can move the gradients at and beside Bi. In our tests it moved some heavy elements' by next to nothing, and Bi's in Bi₂Se₃ by over half.", "The remaining notes are on the crystal's structure and ground state.", "The gap in r²SCAN is typically 20 to 30% too narrow, by our tests."], "values": {"sites": {"Sr": {"Vzz_1e21_V_per_m2": -4.45, "asymmetry": 0.0, "isotope": "87Sr", "quadrupole_coupling_size_MHz": 32.8, "highest_NQR_line_MHz": 5.47}, "Bi": {"Vzz_1e21_V_per_m2": 1.94, "asymmetry": 0.0, "Vzz_axis": "along c (towards a neighbouring O)", "isotope": "209Bi", "quadrupole_coupling_size_MHz": 19.8, "highest_NQR_line_MHz": 3.29}, "Al": {"Vzz_1e21_V_per_m2": 0.7, "asymmetry": 0.0, "isotope": "27Al", "quadrupole_coupling_size_MHz": 2.48, "highest_NQR_line_MHz": 0.743}, "O1": {"Vzz_1e21_V_per_m2": 10.2, "asymmetry": 0.0, "isotope": "17O", "quadrupole_coupling_size_MHz": 6.34, "highest_NQR_line_MHz": 1.9}, "O2": {"Vzz_1e21_V_per_m2": 10.5, "asymmetry": 0.01, "isotope": "17O", "quadrupole_coupling_size_MHz": 6.5, "highest_NQR_line_MHz": 1.95}}}, "structure": {"cell": {"a": 5.571, "c": 8.066}, "sites": [["Sr", "4d", 0, 0.5, 0.25], ["Bi", "2a", 0, 0, 0], ["Al", "2b", 0, 0, 0.5], ["O", "4e", 0, 0, 0.259], ["O", "8h", 0.2181, 0.3038, 0]], "relaxed_in": "r²SCAN", "starting_structure": "a calculated one from the Alexandria database"}, "ground_state": {"method": "r²SCAN", "program": "dft", "energy_above_hull_meV_per_atom": 23, "magnetic_order": "none"}, "notes_on_the_results": {"notes": ["By Löwdin's projections, Bi's p orbital along the axis of Vzz holds 0.57 electrons, and the two across it 0.57 each on average. These counts move charge from anions to cations, so they compare only between sites with like neighbours, and to about 0.03 electron. In our tests an imbalance of under 0.2 electron followed the gradient poorly."]}, "run_times": {"this_property": ["r²SCAN single point with electric field gradients (10 atoms, 300 k-points, 800 eV cutoff): 16 s on 4 vCPUs (AMD EPYC).", "r²SCAN single point (10 atoms, 300 k-points): 10 s on 4 vCPUs (AMD EPYC).", "Together these used 1.7 vCPU-minutes."]}}